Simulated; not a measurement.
{"formula": "Ba2Mg12Zn7", "space_group": "P-6", "property": "orbital make-up of the electronic states", "method": {"name": "r²SCAN, with Löwdin's projections of the states", "program": "our DFT code", "known_error": "In our tests on 61 crystals, our DFT code and VASP agreed within 0.05 eV on a centre and 1 point on a share nine times in ten, but another choice of orbitals often changes a share by 10 to 60% of itself, and typically moves a centre by 0.1 eV, or by 0.3 for an early metal's d and 0.7 for a metal's p."}, "notes": ["Our DFT code projects the states on free atoms' orbitals, made orthogonal by Löwdin's method, and our own script averages over energy, so counts and shares are approximate.", "A shell's centre is the mean energy of the middle 80% of its filled states, over all its element's atoms, and its marks are the means around their 10% and 90% points. Its count includes its share of the bonds, so a formally empty shell has one too.", "In our tests against measurement (in arXiv:1505.05245 and arXiv:2007.11150), r²SCAN put the d states of Zn and Cd 1.6 to 3.2 eV too high.", "Energies are from the Fermi level, and states are counted down to −17 eV. A shell may have gaps between its marks, so its centre is a mean and needn't be a level. Weight in a distant band can pull a mark far out, and the centre too.", "Densities of states are of both spins, and are converged to about 5%, except beside narrow peaks and in dips. Those at the Fermi level are averaged over about 0.1 eV, so beside a steep edge they take in its tail.", "The empty d shell of Ba is projected on for the shares, and not for the counts.", "The d shell of Ba is wide enough to take in part of the neighbours' states, so its weight at the Fermi level can be too high.", "These states are calculated without spin–orbit coupling, which would split Ba 5p."], "caution": "Some of these results are doubtful; see the notes after them.", "values": {"filled_shells": {"Ba 5p": {"electrons_per_atom": 6.0, "centre_eV": -13.69, "lower_mark_eV": -13.8, "upper_mark_eV": -13.5}, "Zn 3d": {"electrons_per_atom": 10.0, "centre_eV": -7.39, "lower_mark_eV": -7.5, "upper_mark_eV": -7.3}}, "states_at_the_fermi_level_per_eV_per_atom": 0.41, "mean_states_per_eV_per_atom_in_ranges_from_the_fermi_level": {"−1.5 to 0 eV": 0.44, "−0.3 to 0 eV": 0.42, "0 to 0.3 eV": 0.45, "0 to 1.5 eV": 0.39}, "shares_at_the_fermi_level_percent": {"Ba 5d": 22, "the rest": 77}, "states_at_the_fermi_level_per_eV_per_atom_of_its_element": {"Ba 5d": 0.95, "Zn 3d": 0.004}}, "structure": {"cell": {"a": 11.099, "c": 4.492}, "sites": [["Ba", "1a", 0, 0, 0], ["Ba", "1d", "1/3", "2/3", 0.5], ["Mg", "3j", 0.1033, 0.3818, 0], ["Mg", "3j", 0.3873, 0.2028, 0], ["Mg", "3k", 0.0408, 0.7544, 0.5], ["Mg", "3k", 0.5515, 0.1227, 0.5], ["Zn", "1e", "2/3", "1/3", 0], ["Zn", "3j", 0.0608, 0.6058, 0], ["Zn", "3k", 0.2583, 0.0363, 0.5]], "relaxed_in": "r²SCAN", "starting_structure": "a calculated one from the Alexandria database"}, "ground_state": {"method": "r²SCAN", "program": "our DFT code", "energy_above_hull_meV_per_atom": 40, "magnetic_order": "none"}, "notes_on_the_results": {"notes": ["Within 1.5 eV of the Fermi level the density of states, per eV and atom and averaged over about 0.1 eV, is highest (0.52) at −0.45 eV. Within 1.5 eV of the Fermi level it is lowest (0.28) at +1.40 eV.", "The rest of the states lies in shells that aren't named, such as most elements' outer s, or in no orbital, as between the atoms. At the Fermi level it is so large that the named shells are a poor description. Most metals' empty p shells aren't projected on, so their neighbours' counts and shares take in part of that weight."]}, "run_times": {"this_property": ["Our DFT code, r²SCAN single point with density of states, 2 runs (21 atoms, 128 k-points, 735-point k-mesh for the density of states): 64 to 65 s each on 16 vCPUs (AMD EPYC).", "Of these, the runs added for the analysis of the shells (methods run: r²SCAN) used 17 vCPU-minutes.", "Of these, the runs added for the analysis of the Fermi level (methods run: r²SCAN) used 17 vCPU-minutes.", "A calculation may also rest on runs that weren't added for it."]}}